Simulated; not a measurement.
{"formula": "La9Mg5Ni4", "space_group": "P4/mmm", "property": "relaxed structure and formation energy", "method": {"name": "r²SCAN", "program": "dft", "known_error": "On alloys and other crystals with few anions or none in our tests, it missed measured formation enthalpies by 0.05 eV per atom and volumes by 1.5% on average. Its competing phases and elements may have used any of our builds. Put on one zero, their energies agreed within 0.13 meV per atom in nine of ten, but about one magnetic run in fifty ended in another state."}, "notes": ["A learned potential took the relaxation's first steps, and DFT finished it. No distortion of lower symmetry was looked for, except any that an order of spins or orbitals brings, so the crystal may be unstable against one.", "The hull is built from a list of measured and predicted phases of these elements, in the same method. Most of those were relaxed by a learned potential and then loosely by DFT, which in a few left the potential's cell as it was.", "In our tests the cohesive energies of 22 transition metals missed by 0.4 eV per atom on average, and a compound carries its elements' errors in proportion.", "The states at the Fermi level are averaged over about 0.1 eV.", "A label such as La1 counts that element's sites, in the structure's order.", "The formation energy is relative to double hcp La, hcp Mg and ferromagnetic fcc Ni.", "Our list of phases has no other structure of this formula, so none was compared."], "structure": {"cell": {"a": 11.339, "c": 3.868}, "sites": [["La", "1a", 0, 0, 0], ["La", "4k", 0.319, 0.319, 0.5], ["La", "4m", 0.2811, 0, 0.5], ["Mg", "1c", 0.5, 0.5, 0], ["Mg", "4n", 0.1416, 0.5, 0], ["Ni", "4j", 0.1915, 0.1915, 0]], "relaxed_in": "r²SCAN", "before_relaxation": {"source": "a guess, made by putting other elements into another crystal's structure, and relaxing or resizing it with learned potentials", "space_group": "P4/mmm", "cell": {"a": 11.406, "c": 3.807}, "sites": [["La", "1a", 0, 0, 0], ["La", "4k", 0.318, 0.318, 0.5], ["La", "4m", 0.2815, 0, 0.5], ["Mg", "1c", 0.5, 0.5, 0], ["Mg", "4n", 0.1409, 0.5, 0], ["Ni", "4j", 0.1871, 0.1871, 0]]}}, "values": {"formation_energy_eV_per_atom": -0.175, "energy_above_hull_meV_per_atom": 28, "cohesive_energy_eV_per_atom": 3.65, "band_gap_eV": 0.0, "states_at_fermi_level_per_eV_per_atom": 0.84, "unenhanced_sommerfeld_coefficient_mJ_per_K2_per_mol_of_atoms": 1.97, "density_g_per_cm3": 5.36, "volume_Å3_per_atom": 27.63, "magnetic_order": "none", "dimensions_of_bonding": 3, "is_polar": false, "nearest_neighbours_Å": {"La–Ni": 2.81, "Mg–Mg": 3.21, "La–Mg": 3.46}, "neighbours": {"La1": "4 Ni at 3.07 Å and 10 La (8 at 3.73 and 2 at 3.87 Å)", "La2": "2 Ni at 2.81 Å (87° apart), 6 Mg (4 at 3.46 and 2 at 3.49 Å) and 4 La (2 at 3.64 and 2 at 3.87 Å)", "La3": "4 Ni at 3.08 Å, 4 Mg at 3.53 Å and 6 La (2 at 3.64, 2 at 3.73 and 2 at 3.87 Å)", "Mg1": "8 La at 3.49 Å", "Mg2": "1 Mg at 3.21 Å, 8 La (4 at 3.46 and 4 at 3.53 Å) and 2 Ni at 3.54 Å", "Ni": "7 La (2 at 2.81, 1 at 3.07 and 4 at 3.08 Å) and 2 Mg at 3.54 Å"}, "shortest_distances_of_other_pairs_Å": {"Ni–Ni": 3.87}, "lowest_mixture_of_other_formulas": [{"formula": "La12MgNi6", "space_group": "Im-3", "share_of_atoms": 0.633, "formation_energy_eV_per_atom": -0.224, "structure_is_from": "Alexandria"}, {"formula": "LaMg3", "space_group": "Fm-3m", "share_of_atoms": 0.311, "formation_energy_eV_per_atom": -0.152, "structure_is_from": "the Materials Project"}, {"formula": "La2MgNi2", "space_group": "P4/mbm", "share_of_atoms": 0.056, "formation_energy_eV_per_atom": -0.248, "structure_is_from": "the Materials Project"}], "energy_above_that_mixture_meV_per_atom": 28}, "notes_on_the_results": {"notes": ["The relaxed crystal is itself among the listed phases, one built by analogy with a form of Tb₉Mg₅Ni₄.", "No lower state came from starting with parallel or opposed spins."]}, "run_times": {"relaxation_and_ground_state": ["The learned potential PET-OMat, first guess at the structure, which DFT may not use (18 atoms): 8 s on 4 vCPUs (AMD EPYC).", "r²SCAN single point, 5 runs (18 atoms): from 16 s (90 k-points, light settings) to 95 s (162 k-points) on 4 vCPUs (AMD EPYC), summing to 3.2 min.", "r²SCAN single point, 17 runs (spin-polarised, light settings): from 9 s (18 atoms, 81 k-points) to 85 s (36 atoms, 45 k-points) on 16 vCPUs, summing to 7.6 min.", "r²SCAN relaxation (18 atoms, 80 k-points, 4 steps): 10 s on 16 vCPUs (AMD EPYC).", "r²SCAN single point with band energies (18 atoms, 90 k-points, bands at 60 k-points): 32 s on 16 vCPUs (Intel Xeon).", "Together these used 2.4 vCPU-hours."]}}